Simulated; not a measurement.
{"formula": "BaMnFeF7", "space_group": "P2_1/c", "property": "electric field gradients and quadrupole couplings", "method": {"name": "r²SCAN+U (U = 1.7 eV on Mn and 2.5 eV on Fe)", "program": "dft", "known_error": "In our tests on 74 crystals, none a known magnet or with a U, 83 quadrupole couplings lay typically 10% from the measured ones, but small ones can be far off, and in four salts with nearly degenerate d orbitals Fe's Mössbauer splittings were mostly 1.6 to 3 times too large."}, "notes": ["The gradients are for atoms at rest. Vzz is the tensor's principal value of largest size. A coupling is the size of eQVzz/h, for the isotope's tabulated quadrupole moment Q (Stone, IAEA, INDC(NDS)-0833, 2021). A site's number counts its element's sites in the structure's order.", "The gradients are those of the magnetic state, whose order, uneven filling of the orbitals or slight distortion can give a site a gradient or an asymmetry that the structure's symmetry forbids. Where it makes a site's atoms differ, the largest is given. An NQR line leaves out the hyperfine field of that order, which would split it.", "The remaining notes are on the crystal's structure and ground state.", "In our tests on five chlorides and bromides, the gap in r²SCAN with a U was up to 1.5 eV too narrow. We have tested no fluoride, whose gap may be several eV too narrow.", "r²SCAN+U can choose the wrong magnetic order, or give one to a crystal that really has none."], "caution": "Some of these results are doubtful; see the notes after them.", "structure": {"cell": {"a": 5.513, "b": 10.99, "c": 9.16, "beta": 94.55}, "sites": [["Ba", "4e", 0.2277, 0.1678, 0.0411], ["Mn", "4e", 0.188, 0.5642, 0.1197], ["Fe", "4e", 0.3058, 0.6214, 0.7349], ["F", "4e", 0.013, 0.5185, 0.7176], ["F", "4e", 0.0988, 0.735, 0.2129], ["F", "4e", 0.1423, 0.1, 0.5076], ["F", "4e", 0.2871, 0.5961, 0.5235], ["F", "4e", 0.3433, 0.6471, 0.9429], ["F", "4e", 0.4056, 0.2151, 0.7841], ["F", "4e", 0.4922, 0.0296, 0.2531]], "relaxed_in": "r²SCAN+U (U = 1.7 eV on Mn and 2.5 eV on Fe)", "starting_structure": "a measured one from the Crystallography Open Database"}, "values": {"sites": {"Ba": {"Vzz_1e21_V_per_m2": -6.29, "asymmetry": 0.99, "isotope": "137Ba", "quadrupole_coupling_size_MHz": 35.9, "highest_NQR_line_MHz": 20.7}, "Mn": {"Vzz_1e21_V_per_m2": -1.29, "asymmetry": 0.77, "Vzz_axis": "at 16° to its shortest bond (to F)", "isotope": "55Mn", "quadrupole_coupling_size_MHz": 10.3, "highest_NQR_line_MHz": 2.83}, "Fe": {"Vzz_1e21_V_per_m2": -2.02, "asymmetry": 0.28}, "F1": {"Vzz_1e21_V_per_m2": 6.39, "asymmetry": 0.32}, "F2": {"Vzz_1e21_V_per_m2": 6.21, "asymmetry": 0.36}, "F3": {"Vzz_1e21_V_per_m2": -4.14, "asymmetry": 0.45}, "F4": {"Vzz_1e21_V_per_m2": 4.93, "asymmetry": 0.3}, "F5": {"Vzz_1e21_V_per_m2": 7.61, "asymmetry": 0.51}, "F6": {"Vzz_1e21_V_per_m2": 5.62, "asymmetry": 0.44}, "F7": {"Vzz_1e21_V_per_m2": 7.05, "asymmetry": 0.69}}}, "ground_state": {"method": "r²SCAN+U", "program": "dft", "energy_above_hull_meV_per_atom": 0, "magnetic_order": "ferrimagnetic"}, "notes_on_the_results": {"notes": ["By Löwdin's projections, Mn's d orbitals hold 5.17 electrons, and dxy + dx²−y² − (dxz + dyz)/2 − dz² is −0.01, with z along the axis of Vzz. These counts move charge from anions to cations, so they compare only between sites with like neighbours, and to about 0.03 electron. A positive imbalance makes Vzz more positive, but uneven p orbitals, which aren't counted, often outweigh it.", "Where the asymmetry is near 1, Vzz's sign and axis say little."]}, "run_times": {"this_property": ["r²SCAN+U single point with electric field gradients (40 atoms, 72 k-points, spin-polarised): 89 s on 16 vCPUs (AMD EPYC).", "r²SCAN+U single point (40 atoms, 72 k-points, spin-polarised): 1.8 min on 16 vCPUs (AMD EPYC).", "Together these used 53 vCPU-minutes."]}}